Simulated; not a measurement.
{"formula": "Ba3Tc2O7", "space_group": "I4/mmm", "property": "band gap", "method": {"name": "HSE06, without phonons or spin–orbit coupling", "program": "dft", "known_error": "In our one test on a magnet of a 4d or 5d metal HSE06's gap was about 2 eV wider than the measured one, and in 44 magnetic insulators of 3d metals it missed by 0.7 eV on average."}, "notes": ["Whether the gap is direct is judged in the zone of the magnetic cell, which is twice as large as the crystal's primitive cell and folds its bands.", "Excitations within a partly filled d shell can absorb light far below this gap.", "The remaining notes are on the crystal's structure and ground state.", "r²SCAN can choose the wrong magnetic order, or give one to a crystal that really has none."], "values": {"band_gap_eV": 2.87, "gap_type": "direct", "least_direct_gap_eV": 2.87}, "structure": {"cell": {"a": 4.03, "c": 21.485}, "sites": [["Ba", "2a", 0, 0, 0], ["Ba", "4e", 0, 0, 0.1844], ["Tc", "4e", 0, 0, 0.4046], ["O", "2b", 0, 0, 0.5], ["O", "4e", 0, 0, 0.3106], ["O", "8g", 0, 0.5, 0.0954]], "relaxed_in": "r²SCAN", "starting_structure": "a calculated one from the Alexandria database"}, "ground_state": {"method": "r²SCAN", "program": "dft", "energy_above_hull_meV_per_atom": 0, "band_gap_eV": 1.57, "magnetic_order": "antiferromagnetic"}, "run_times": {"this_property": ["HSE06 single point with band energies (24 atoms, 20 k-points, bands at 7 k-points, spin-polarised): 36 s on 16 vCPUs (AMD EPYC)."]}}